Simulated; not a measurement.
{"material": "amorphous SiO₂/largely crystalline HfO₂ with an oxide layer of 50% In and 50% Sc", "family": "dipole layers between amorphous silica and largely crystalline hafnia", "design": {"dopant": "In", "codopant": "Sc", "share": 50}, "added_cations_1e14_per_cm2": {"In": 3.63, "Sc": 3.63}, "method": "Learned potentials made this structure. NEP89 quenched the two films, and PET-MAD relaxed them, and then, with every mass set to 25 u, melted the middle of the stack at 5000 K, held it at 3200 K for 4.5 ps, cooled it to 1400 K in 9 ps and then to 100 K, and relaxed it. r²SCAN at 500 eV (PAW, Γ point, dipole correction) then relaxed it for up to 12 steps, towards 0.12 eV/Å. Atoms tagged 0 stayed where the potentials put them, and those tagged 2 moved as one body. The undoped stacks' and crystalline oxides' values were calculated beforehand in the DFT code, with the same PAW files. A threshold shift is the vacuum step of a blank, which is the same stack with a layer of HfO₂, less this stack's.", "check_against_measurements": "This method missed its check: for six elements, differences between mean shifts were 0.32 V off, where 0.25 was allowed and predicting no change gives 0.44. That supports a large change's direction, and not its size. The other quantities are unchecked. No measured shift was compared for In. Measured with Sc alone, in other stacks: −0.05 V for a whole film of its oxide, with fixed charge taken out (Adachi et al., ECS Transactions 11(4), 157, 2007).", "limits": "There is no silicon channel, gate metal or fixed charge, and the layer was put at the interface by hand. The potentials have no explicit long-range electrostatics. PET-MAD's energies favour large dipoles more than r²SCAN's do, so it probably exaggerates differences between layers. The slab's free faces can set its gap. The melt's height is fixed by an assumed volume for each oxide, which the added thickness mostly repeats.", "note": "This is one small glass. Its step scatters from glass to glass by 0.6 to 1.2 V, depending on the layer, so only the mean of many is a prediction. A state's shares are as the DFT code divides it among the atoms, and another division would give other shares.", "zero_of_the_shifts": "The blank only adds HfO₂ to HfO₂, which should shift nothing, yet its vacuum step lies 0.26 ± 0.05 V from that of the stack with no layer, for an unknown cause. So the zero of these shifts is unsure by about that much, and those from the blank were mostly more negative than the measured ones. This layer's mean shift is negative from the blank and positive from the stack with no layer, so the calculation doesn't show which way it moves a threshold.", "threshold_shift_of_all_cells_V": {"mean": -0.08, "standard_error": 0.066, "cells": 127, "mean_from_the_stack_with_no_layer": 0.192}, "r2SCAN": {"vacuum_step_hafnia_less_silica_eV": -1.007, "slab_gap_eV": 3.201, "highest_filled_state_shares": {"O": 0.95, "Si": 0.04, "Hf": 0.0, "In": 0.01, "Sc": 0.0}, "lowest_empty_state_shares": {"O": 0.52, "Si": 0.05, "Hf": 0.02, "In": 0.37, "Sc": 0.04}, "threshold_shift_V": -0.41, "largest_force_left_eV_per_angstrom": 0.091, "dopants": {"In": {"effective_coordination_number": 4.3, "oxygen_bond_angstrom": 2.107, "share_of_its_oxygens_on_Si": 0.8, "share_of_its_oxygens_on_Hf": 0.27}, "Sc": {"effective_coordination_number": 5.21, "oxygen_bond_angstrom": 2.116, "share_of_its_oxygens_on_Si": 0.47, "share_of_its_oxygens_on_Hf": 0.47}}, "Si_O_Si_bridges": 40, "oxygens_on_one_Si": 16, "O_O_bonds": 0}, "structure_from_the_learned_potentials": {"cell_angstrom": [10.5, 10.5, 29.0], "elements": "O O O O O O Si O O O O O Si Si O O Si O O Si O O Si Si O O O Si O Si Si O O O O O Si O O O Si O O Si Si Si O Si Si Si Si Si O O Si Si O O O O O Si O O Si O O O O O O O Hf O Hf Hf O Hf Hf Hf O Hf O O O O O O O Hf Hf O Hf Hf O O O O Hf O O O Hf O O O O Hf O O O O O Hf O O O Hf Hf Hf O Hf O O O Hf Hf O O O O O O O O O O Hf Hf O O O Hf O In In O O O O Sc Sc O O O In In Sc O O O O Sc O", "tags": "11011101000011110100001111110101011001101010001011111001111110011000000121112121222212212121211121221121211211122111211112222122112212222121112211111111111111111111", "positions_angstrom": [[10.295, 3.3, 10.827], [2.464, 0.186, 15.827], [5.738, 10.232, 6.414], [6.089, 8.829, 13.878], [6.746, 4.461, 18.073], [4.698, 1.406, 10.475], [6.43, 6.566, 7.642], [4.388, 5.703, 11.23], [1.25, 0.537, 7.527], [0.655, 1.933, 5.407], [3.642, 8.702, 6.852], [6.142, 5.999, 9.164], [6.998, 2.939, 13.318], [5.093, 6.768, 10.204], [10.085, 1.21, 9.144], [6.314, 10.437, 11.976], [0.728, 7.141, 8.043], [2.25, 1.872, 9.553], [9.621, 7.134, 5.496], [8.644, 1.46, 8.381], [10.139, 5.967, 7.8], [3.02, 0.403, 5.734], [3.679, 9.672, 16.216], [10.246, 0.913, 13.191], [0.226, 8.711, 11.72], [9.396, 1.042, 11.809], [9.7, 10.017, 13.803], [8.222, 5.249, 14.77], [0.461, 9.756, 5.301], [6.632, 8.843, 12.296], [0.999, 1.764, 8.564], [3.751, 6.09, 13.852], [2.16, 6.698, 7.391], [1.047, 7.437, 9.576], [8.1, 3.167, 12.178], [4.944, 6.432, 6.928], [1.363, 0.512, 5.91], [7.998, 2.27, 9.667], [10.113, 2.11, 14.239], [7.773, 0.113, 8.155], [3.427, 0.769, 9.725], [8.379, 9.39, 5.985], [9.684, 4.775, 14.219], [7.14, 9.61, 7.042], [4.124, 10.233, 6.791], [3.674, 7.267, 7.563], [2.304, 4.341, 12.611], [10.28, 2.947, 6.391], [3.179, 5.672, 12.339], [9.724, 8.58, 13.023], [2.557, 10.264, 12.406], [8.984, 2.407, 10.998], [7.59, 6.712, 14.799], [0.056, 8.493, 7.448], [9.87, 8.713, 5.995], [5.178, 1.117, 11.967], [2.605, 8.99, 13.309], [2.131, 6.839, 11.895], [6.923, 4.366, 14.124], [8.192, 8.44, 12.392], [1.388, 0.832, 12.88], [9.252, 5.818, 6.444], [8.962, 2.128, 6.929], [5.826, 7.884, 11.223], [0.731, 7.269, 11.134], [9.746, 4.379, 5.8], [3.961, 7.389, 9.158], [6.796, 8.162, 7.705], [7.65, 5.815, 6.85], [4.055, 0.388, 8.285], [0.745, 3.134, 7.707], [2.821, 10.149, 10.783], [5.127, 6.653, 22.169], [8.65, 4.208, 19.687], [5.181, 0.452, 18.385], [8.582, 5.643, 18.272], [5.126, 2.769, 23.642], [6.921, 8.343, 19.575], [3.377, 4.065, 23.272], [1.646, 0.438, 18.319], [1.627, 2.769, 23.644], [6.878, 9.316, 23.269], [10.377, 0.286, 21.883], [6.877, 2.815, 21.687], [6.469, 2.007, 17.768], [5.13, 8.021, 23.64], [5.127, 10.461, 23.694], [1.536, 1.669, 19.98], [3.375, 2.814, 21.687], [1.572, 5.756, 18.189], [3.377, 9.315, 23.269], [6.908, 9.884, 18.19], [6.875, 4.065, 23.272], [10.38, 3.069, 19.465], [5.08, 9.452, 19.798], [1.595, 4.226, 19.689], [3.377, 0.287, 21.88], [3.331, 4.423, 17.836], [8.625, 6.651, 22.17], [10.38, 8.066, 21.683], [3.384, 1.635, 18.165], [8.574, 1.691, 19.814], [10.377, 9.313, 23.271], [10.499, 1.77, 17.838], [3.378, 5.538, 21.883], [10.293, 6.897, 18.068], [5.218, 1.671, 20.044], [1.627, 6.651, 22.167], [8.717, 9.391, 19.77], [10.422, 4.388, 17.79], [1.814, 6.027, 16.099], [8.628, 8.02, 23.641], [8.627, 10.462, 23.699], [6.829, 3.051, 19.554], [4.433, 2.94, 15.36], [3.39, 6.919, 18.174], [10.378, 2.813, 21.69], [8.8, 0.285, 18.185], [10.413, 8.284, 19.555], [3.315, 3.112, 19.54], [3.775, 8.198, 15.598], [5.128, 1.402, 22.169], [3.378, 8.064, 21.685], [1.627, 5.211, 23.695], [5.127, 5.211, 23.696], [5.095, 5.717, 18.376], [1.627, 1.401, 22.171], [8.628, 2.77, 23.644], [5.182, 5.442, 16.23], [5.02, 4.21, 19.803], [8.623, 5.211, 23.698], [6.876, 5.537, 21.882], [1.597, 6.93, 19.991], [6.881, 8.066, 21.684], [1.627, 8.02, 23.639], [6.88, 0.289, 21.882], [1.628, 10.46, 23.697], [3.397, 8.287, 19.62], [10.376, 4.065, 23.274], [1.728, 9.491, 19.767], [5.159, 6.942, 20.054], [8.606, 6.88, 20.01], [8.629, 1.402, 22.173], [10.375, 5.537, 21.884], [6.96, 10.407, 15.129], [5.494, 6.999, 14.853], [7.08, 1.949, 14.608], [3.876, 0.73, 12.923], [10.124, 6.18, 11.453], [10.403, 7.538, 14.05], [3.284, 4.644, 15.745], [2.92, 1.83, 14.715], [0.017, 9.695, 18.004], [1.772, 3.218, 15.489], [3.42, 9.607, 17.859], [0.206, 4.491, 12.402], [1.916, 7.492, 14.566], [10.317, 3.315, 15.825], [5.649, 2.536, 12.54], [8.342, 4.52, 16.243], [8.514, 0.244, 16.272], [6.874, 6.971, 18.066], [6.271, 3.443, 16.202], [5.106, 10.468, 16.178]]}, "structure_after_r2SCAN": {"cell_angstrom": [10.5, 10.5, 29.0], "elements": "O O O O O O Si O O O O O Si Si O O Si O O Si O O Si Si O O O Si O Si Si O O O O O Si O O O Si O O Si Si Si O Si Si Si Si Si O O Si Si O O O O O Si O O Si O O O O O O O Hf O Hf Hf O Hf Hf Hf O Hf O O O O O O O Hf Hf O Hf Hf O O O O Hf O O O Hf O O O O Hf O O O O O Hf O O O Hf Hf Hf O Hf O O O Hf Hf O O O O O O O O O O Hf Hf O O O Hf O In In O O O O Sc Sc O O O In In Sc O O O O Sc O", "tags": "11011101000011110100001111110101011001101010001011111001111110011000000121112121222212212121211121221121211211122111211112222122112212222121112211111111111111111111", "positions_angstrom": [[10.355, 3.317, 10.715], [2.316, 0.329, 15.583], [5.738, 10.232, 6.414], [6.014, 8.985, 13.75], [6.64, 4.623, 17.856], [4.675, 1.565, 10.379], [6.43, 6.566, 7.642], [4.346, 5.724, 11.185], [1.25, 0.537, 7.527], [0.655, 1.933, 5.407], [3.642, 8.702, 6.852], [6.142, 5.999, 9.164], [7.001, 3.124, 13.146], [5.091, 6.78, 10.187], [10.081, 1.197, 9.133], [6.285, 10.544, 11.814], [0.728, 7.141, 8.043], [2.246, 1.928, 9.536], [9.621, 7.134, 5.496], [8.644, 1.46, 8.381], [10.139, 5.967, 7.8], [3.02, 0.403, 5.734], [3.56, 9.843, 15.952], [10.27, 1.032, 13.014], [0.155, 8.701, 11.615], [9.326, 1.111, 11.692], [9.79, 10.149, 13.678], [8.175, 5.424, 14.587], [0.461, 9.756, 5.301], [6.588, 8.962, 12.193], [0.999, 1.764, 8.564], [3.747, 6.173, 13.759], [2.16, 6.698, 7.391], [1.056, 7.396, 9.576], [8.137, 3.317, 12.036], [4.944, 6.432, 6.928], [1.363, 0.512, 5.91], [7.992, 2.353, 9.583], [10.18, 2.322, 13.951], [7.773, 0.113, 8.155], [3.434, 0.845, 9.676], [8.379, 9.39, 5.985], [9.647, 4.915, 14.113], [7.14, 9.61, 7.042], [4.124, 10.233, 6.791], [3.674, 7.267, 7.563], [2.343, 4.304, 12.626], [10.28, 2.947, 6.391], [3.156, 5.673, 12.303], [9.679, 8.702, 12.938], [2.581, 10.37, 12.289], [8.997, 2.497, 10.889], [7.55, 6.888, 14.659], [0.056, 8.493, 7.448], [9.87, 8.713, 5.995], [5.181, 1.247, 11.852], [2.563, 9.081, 13.152], [2.018, 6.793, 11.94], [6.886, 4.58, 13.878], [8.152, 8.61, 12.309], [1.403, 0.953, 12.663], [9.252, 5.818, 6.444], [8.962, 2.128, 6.929], [5.805, 7.928, 11.172], [0.645, 7.231, 11.11], [9.746, 4.379, 5.8], [3.961, 7.389, 9.158], [6.796, 8.162, 7.705], [7.65, 5.815, 6.85], [4.055, 0.388, 8.285], [0.745, 3.134, 7.707], [2.879, 10.19, 10.692], [5.008, 6.81, 21.876], [8.555, 4.369, 19.423], [5.071, 0.619, 18.115], [8.475, 5.804, 18.004], [5.008, 2.926, 23.349], [6.801, 8.499, 19.274], [3.258, 4.222, 22.979], [1.532, 0.599, 18.014], [1.508, 2.927, 23.352], [6.759, 9.474, 22.977], [10.258, 0.444, 21.591], [6.758, 2.973, 21.395], [6.401, 2.152, 17.504], [5.011, 8.179, 23.347], [5.008, 10.619, 23.401], [1.414, 1.824, 19.679], [3.256, 2.972, 21.394], [1.471, 5.91, 17.941], [3.258, 9.473, 22.977], [6.788, 10.02, 17.846], [6.756, 4.223, 22.979], [10.275, 3.232, 19.202], [4.978, 9.624, 19.517], [1.487, 4.385, 19.434], [3.258, 0.445, 21.588], [3.238, 4.584, 17.603], [8.506, 6.809, 21.877], [10.262, 8.223, 21.391], [3.28, 1.796, 17.881], [8.471, 1.848, 19.543], [10.258, 9.47, 22.978], [10.372, 1.954, 17.535], [3.259, 5.695, 21.59], [10.188, 7.061, 17.795], [5.105, 1.832, 19.756], [1.508, 6.809, 21.875], [8.589, 9.551, 19.47], [10.322, 4.555, 17.538], [1.721, 6.15, 15.871], [8.509, 8.178, 23.348], [8.508, 10.62, 23.406], [6.731, 3.209, 19.293], [4.359, 3.1, 15.115], [3.284, 7.081, 17.907], [10.259, 2.97, 21.397], [8.687, 0.452, 17.911], [10.303, 8.456, 19.265], [3.209, 3.264, 19.265], [3.71, 8.353, 15.395], [5.009, 1.56, 21.877], [3.259, 8.222, 21.392], [1.508, 5.368, 23.402], [5.008, 5.369, 23.404], [4.981, 5.859, 18.14], [1.508, 1.559, 21.879], [8.51, 2.928, 23.352], [5.111, 5.56, 16.026], [4.909, 4.362, 19.562], [8.504, 5.368, 23.405], [6.757, 5.695, 21.59], [1.483, 7.101, 19.708], [6.762, 8.223, 21.392], [1.508, 8.177, 23.346], [6.761, 0.447, 21.589], [1.509, 10.618, 23.405], [3.288, 8.457, 19.336], [10.257, 4.223, 22.981], [1.616, 9.656, 19.466], [5.056, 7.116, 19.772], [8.48, 7.046, 19.72], [8.51, 1.56, 21.88], [10.256, 5.695, 21.591], [6.835, 10.605, 14.972], [5.455, 7.161, 14.733], [7.065, 2.166, 14.455], [3.891, 0.834, 12.814], [10.056, 6.125, 11.405], [10.296, 7.653, 13.984], [3.211, 4.787, 15.508], [2.82, 2.026, 14.5], [-0.1, 9.868, 17.72], [1.697, 3.356, 15.39], [3.32, 9.777, 17.593], [0.208, 4.442, 12.366], [1.827, 7.602, 14.377], [10.243, 3.429, 15.685], [5.668, 2.672, 12.376], [8.217, 4.658, 16.047], [8.465, 0.44, 15.992], [6.754, 7.133, 17.767], [6.196, 3.612, 15.977], [4.946, 10.708, 15.894]]}, "run_times": ["melt and quench of 2 cells with the learned potential PET-MAD, 64 runs (164 atoms): 2,557 to 7,213 s each on 4 vCPUs (AMD EPYC, Intel Xeon).", "r²SCAN relaxation, 128 runs (164 atoms): 101 to 719 s each on 16 vCPUs (AMD EPYC, Intel Xeon).", "HSE06 single point, 4 runs (164 atoms): 594 to 761 s each on 16 vCPUs (AMD EPYC, Intel Xeon)."]}